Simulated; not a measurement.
{"formula": "Ca4AsBr5", "space_group": "C2/m", "property": "electric field gradients and quadrupole couplings", "method": {"name": "r²SCAN+rVV10", "program": "dft", "known_error": "In our tests on 74 crystals, 83 quadrupole couplings of various elements lay typically 10% from the measured ones, and within 25% four times in five, though small ones can be far off."}, "notes": ["The gradients are for atoms at rest. Vzz is the tensor's principal value of largest size. A coupling is the size of eQVzz/h, for the isotope's tabulated quadrupole moment Q (Stone, IAEA, INDC(NDS)-0833, 2021). A site's number counts its element's sites in the structure's order.", "The remaining notes are on the crystal's structure and ground state.", "The gap of a halide in r²SCAN+rVV10 is typically 25 to 35% too narrow, by our tests."], "structure": {"cell": {"a": 18.193, "b": 4.222, "c": 8.247, "beta": 105.53}, "sites": [["Ca", "4i", 0.1636, 0, 0.1048], ["Ca", "4i", 0.497, 0, 0.7597], ["As", "2a", 0, 0, 0], ["Br", "2c", 0, 0, 0.5], ["Br", "4i", 0.3311, 0, 0.1484], ["Br", "4i", 0.3301, 0, 0.655]], "relaxed_in": "r²SCAN+rVV10", "starting_structure": "a calculated one from the Alexandria database"}, "values": {"sites": {"Ca1": {"Vzz_1e21_V_per_m2": -1.28, "asymmetry": 0.37, "isotope": "43Ca", "quadrupole_coupling_size_MHz": 1.27, "highest_NQR_line_MHz": 0.268}, "Ca2": {"Vzz_1e21_V_per_m2": 1.67, "asymmetry": 0.68, "isotope": "43Ca", "quadrupole_coupling_size_MHz": 1.64, "highest_NQR_line_MHz": 0.335}, "As": {"Vzz_1e21_V_per_m2": 1.12, "asymmetry": 0.68, "isotope": "75As", "quadrupole_coupling_size_MHz": 8.46, "highest_NQR_line_MHz": 4.55}, "Br1": {"Vzz_1e21_V_per_m2": -12.3, "asymmetry": 0.48, "Vzz_axis": "at 89° to its shortest bond (to Ca)", "isotope": "79Br", "quadrupole_coupling_size_MHz": 91.7, "highest_NQR_line_MHz": 47.6}, "Br2": {"Vzz_1e21_V_per_m2": 4.59, "asymmetry": 0.21, "Vzz_axis": "towards a neighbouring Ca", "isotope": "79Br", "quadrupole_coupling_size_MHz": 34.2, "highest_NQR_line_MHz": 17.2}, "Br3": {"Vzz_1e21_V_per_m2": -1.68, "asymmetry": 0.43, "Vzz_axis": "at 64° to its shortest bond (to Ca)", "isotope": "79Br", "quadrupole_coupling_size_MHz": 12.6, "highest_NQR_line_MHz": 6.48}}}, "ground_state": {"method": "r²SCAN+rVV10", "program": "dft", "energy_above_hull_meV_per_atom": 2, "magnetic_order": "none"}, "notes_on_the_results": {"notes": ["By Löwdin's projections, Br1's p orbital along the axis of Vzz holds 1.91 electrons, and the two across it 1.80 each on average; Br2's p orbital along the axis of Vzz holds 1.80 electrons, and the two across it 1.84 each on average; Br3's p orbital along the axis of Vzz holds 1.83 electrons, and the two across it 1.82 each on average. These counts move charge from anions to cations, so they compare only between sites with like neighbours, and to about 0.03 electron. In our tests an imbalance of under 0.2 electron followed the gradient poorly."]}, "run_times": {"this_property": ["r²SCAN+rVV10 single point with electric field gradients (10 atoms, 135 k-points): 6 s on 16 vCPUs (Intel Xeon).", "r²SCAN+rVV10 single point (10 atoms, 135 k-points): 7 s on 16 vCPUs (AMD EPYC).", "Together these used 3.5 vCPU-minutes."]}}